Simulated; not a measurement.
{"formula": "Ho2Be2GeO7", "space_group": "P-42_1m", "property": "electric field gradients and quadrupole couplings", "method": {"name": "r²SCAN", "program": "our DFT code", "known_error": "In our tests on 74 crystals, 83 quadrupole couplings of various elements lay typically 10% from the measured ones, and within 25% four times in five, though small ones can be far off."}, "notes": ["The gradients are for atoms at rest. Vzz is the tensor's principal value of largest size. A coupling is the size of eQVzz/h, for the isotope's tabulated quadrupole moment Q (Stone, IAEA, INDC(NDS)-0833, 2021). A site's number counts its element's sites in the structure's order.", "Any hyperfine field from the 4f moments of Ho is left out.", "The remaining notes are on the crystal's structure and ground state.", "Ho is calculated as trivalent, with its 4f electrons held in the core, so their moment and levels are left out. Its PAW file is pslibrary's, regenerated with an added f projector that was set by agreement with VASP.", "The gap in r²SCAN is usually too narrow, but the 4f levels that are left out, above all Pr's and Tb's, can really lie inside a wide gap, and make the real one narrower still."], "structure": {"cell": {"a": 7.355, "c": 4.763}, "sites": [["Ho", "4e", 0.158, 0.658, 0.4942], ["Be", "4e", 0.3645, 0.8645, 0.0489], ["Ge", "2a", 0, 0, 0], ["O", "2c", 0, 0.5, 0.8124], ["O", "4e", 0.3577, 0.8577, 0.7177], ["O", "8f", 0.0817, 0.1709, 0.7816]], "relaxed_in": "r²SCAN", "starting_structure": "a calculated one from the Materials Project"}, "values": {"sites": {"Ho": {"Vzz_1e21_V_per_m2": null}, "Be": {"Vzz_1e21_V_per_m2": -0.45, "asymmetry": 0.68, "isotope": "9Be", "quadrupole_coupling_size_MHz": 0.57, "highest_NQR_line_MHz": 0.306}, "Ge": {"Vzz_1e21_V_per_m2": -0.95, "asymmetry": 0.0, "isotope": "73Ge", "quadrupole_coupling_size_MHz": 4.48, "highest_NQR_line_MHz": 0.747}, "O1": {"Vzz_1e21_V_per_m2": 0.68, "asymmetry": 0.15, "Vzz_axis": "along c", "isotope": "17O", "quadrupole_coupling_size_MHz": 0.423, "highest_NQR_line_MHz": 0.126}, "O2": {"Vzz_1e21_V_per_m2": 1.15, "asymmetry": 0.69, "Vzz_axis": "at 44° to its shortest bond (to Be)", "isotope": "17O", "quadrupole_coupling_size_MHz": 0.714, "highest_NQR_line_MHz": 0.199}, "O3": {"Vzz_1e21_V_per_m2": 7.27, "asymmetry": 0.15, "Vzz_axis": "towards a neighbouring Ge", "isotope": "17O", "quadrupole_coupling_size_MHz": 4.5, "highest_NQR_line_MHz": 1.34}}}, "ground_state": {"method": "r²SCAN", "program": "our DFT code", "energy_above_hull_meV_per_atom": 0, "magnetic_order_without_4f_moments": "none"}, "notes_on_the_results": {"notes": ["In 10²¹ V/m², Vzz comes out as −26.0 (asymmetry 0.06) at Ho. That isn't given as a value, since the 4f electrons are frozen as a round shell, which leaves out their own gradient.", "By Löwdin's projections, O1's p orbital along the axis of Vzz holds 1.67 electrons, and the two across it 1.68 each on average; O2's p orbital along the axis of Vzz holds 1.66 electrons, and the two across it 1.69 each on average; O3's p orbital along the axis of Vzz holds 1.55 electrons, and the two across it 1.74 each on average. These counts move charge from anions to cations, so they compare only between sites with like neighbours, and to about 0.03 electron. In our tests an imbalance of under 0.2 electron followed the gradient poorly."]}, "run_times": {"this_property": ["Our DFT code, r²SCAN single point with electric field gradients (24 atoms, 144 k-points): 36 s on 4 vCPUs (Intel Xeon).", "Our DFT code, r²SCAN single point (24 atoms, 144 k-points): 31 s on 4 vCPUs (AMD EPYC).", "Together these used 4.5 vCPU-minutes."]}}